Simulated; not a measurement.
{"property": "binding of a point defect to a dislocation", "host": "SiC", "host_structure": "4H", "dislocation": "basal 90° Shockley partial", "burgers_vector": "1/3⟨1-100⟩, 1.78 Å long", "line": "⟨11-20⟩", "glide_plane": "(0001)", "core": "C core", "form": "glide set, with the single-period reconstruction, which in r²SCAN lies 0.08 eV/Å above the lowest form found", "defect": "B in place of Si", "series": ["Substitutes for Si, and its vacancy, at the basal 90° Shockley partial (C core; single period) in 4H-SiC, by defect", "B in place of Si at the dislocations of 4H-SiC, by dislocation"], "definition": "The defect's energy in the perfect crystal less that at its best place found at the core, each over the same cell without it, so that a positive value means attraction. The defect is defined by the atoms added and removed, and may take any shape. The main value has the Fermi level at the middle of each method's own gap, and on each side the charge that HSE06 makes stable there, among those found. The cores' own bands keep their filling.", "cell": "A periodic cell of 896 atoms, 12.3 Å long along the line, has two straight dislocations of opposite sign, joined by a ribbon of single Shockley stacking fault. Each lies 19 Å from the nearest other, and the cell was strained to cancel its mean stress, except along the line. The two cores are chemically unlike. One dislocation takes the defect.", "method": "Plane-wave PAW DFT in our DFT code, at 0 K, with no vibrations or spin–orbit coupling. Every run has a cutoff of 330 eV (the middle of its fade, and below the program's default for many elements) and Gaussian smearing of 0.01 eV. r²SCAN relaxed the structures, at its own lattice. The values in HSE06 and a dielectric-dependent r²SCAN hybrid (15.1% exact exchange, which is 1/ε∞ in r²SCAN) are single points on those. Each supercell's energy follows our DFT code's search for lower electronic states, magnetic ones included. The reference is a perfect supercell of 896 atoms with the same length along the line. Forces are under 0.02 eV/Å, at the k-point (¼, ¼, ¼). Charged cells have Kumagai and Oba's correction, with r²SCAN's static permittivity (a mean of 10.0), and the two cells are aligned by the potential at the atoms farthest from the cores. A charge counts only where our own test finds its carriers bound to the defect, and not spread through the cell or along a core. A carrier that only a hybrid's own relaxation would trap is missed.", "search": "At the core the learned potential PET-MAD made 56 relaxations, from unlike sites and from random leaps. At each charge of the main search another learned potential relaxed 34 starts. DFT relaxed 20 structures: the lowest of those and some sites picked for their strain or bonding, and at other charges its own lowest and some with a bond opened. The perfect crystal was searched likewise, with 9 in DFT.", "known_errors": "This kind of calculation missed its small check against measurements. In Si, r²SCAN binds neutral O 44% and neutral B 90% more strongly than measured, and neutral Au 53% more weakly, though measurements average over sites. A weaker check of sites, mostly against images of nitride alloys, passed with 9 of 10: in eight cases in GaN, AlN and diamond (four from one experiment) r²SCAN puts the solute on the observed side of the core, as its size alone would, and in GaN it picks the dislocation that gathers more Al, but not the one that gathers more Mg. Binding energies in other hosts, and the charge levels, are unchecked. In 15 repeats, a cell with 1.8 times the atoms changed r²SCAN's binding by 0.025 eV (3%) on average, and by up to 0.08 eV (20%) for a charged dopant in GaAs. In 5, a longer line changed it by 0.016 eV (1%) on average. In 29 random cases, two searches from different seeds, one twice as wide and neither with exchanges of atoms, gave main values within 0.05 eV in 25. For a vacancy and an interstitial in SiC they differed by 0.6 and 0.7 eV (19 and 66%). In 6 cases the energy at some charge differed by over 0.1 eV, so the other charges and the levels are less sure. On 67 bindings in 14 semiconductors, r²SCAN in VASP differed by 0.024 eV (2%) on average, and at most by 0.18 eV (43%), for Cu in InP. That leaves out five in which VASP ended in another spin state, and those in which it gave no value. In 58 tests of r²SCAN, PBEsol and RPBE on small cells, these settings gave forces within 0.5% of those at 600 eV with the default cores.", "charge": {"at_the_core": -1, "in_the_perfect_crystal": -1}, "binding_energy_eV": {"r²SCAN": 0.54, "HSE06": 0.52, "dielectric-dependent r²SCAN hybrid": 0.55}, "agreement": "All find attraction. They span 0.03 eV, or 6% of their mean size.", "by_charge": {"+3": {"r²SCAN at the core": "leaves holes in a band", "r²SCAN in the perfect crystal": "not calculated"}, "+1": {"r²SCAN at the core": "3 C at 1.56–1.67 Å, 0.0 μB", "r²SCAN in the perfect crystal": "leaves holes in a band"}, "0": {"r²SCAN at the core": "3 C at 1.57–1.67 Å, 1.0 μB", "r²SCAN in the perfect crystal": "4 C at 1.75–1.78 Å, 0.9 μB", "binding_eV": {"r²SCAN": 1.37, "HSE06": 1.65}}, "−1": {"r²SCAN at the core": "4 C at 1.67–1.78 Å, 0.0 μB", "r²SCAN in the perfect crystal": "4 C at 1.76–1.78 Å, 0.0 μB", "binding_eV": {"r²SCAN": 0.54, "HSE06": 0.52}}}, "charge_levels": {"about": "Transitions between the charges that count, in eV above the perfect crystal's valence edge, so with no shallow, hydrogen-like ones. HSE06 has only the charges that r²SCAN makes stable in or near its gap, at the core or in the crystal. The core's are given only within the window in which the clean core stays neutral, as judged by the clean array's bands and by opening a bond to trap two carriers.", "r²SCAN": {"crystal's_gap": 2.61, "in_the_perfect_crystal": {"0/−1": 0.12}, "window": [0.51, 2.07], "at_the_core": {"0/−1": 0.94}, "binding_eV_with_the_Fermi_level_at_the_window's_ends": [0.99, 0.54]}, "HSE06": {"crystal's_gap": 3.14, "in_the_perfect_crystal": {"0/−1": 0.15}, "window": [0.51, 2.61], "at_the_core": {"+1/0": 0.89, "0/−1": 1.28}, "binding_eV_with_the_Fermi_level_at_the_window's_ends": [1.67, 0.52]}}, "by_place": {"about": "r²SCAN's binding at each unlike place that it relaxed, with the charge −1 there and in the perfect crystal. The crystal has hexagonal and cubic sites, and the reference is the lower, so a place of the other sort includes their difference.", "columns": ["x from the core's middle (Å)", "y", "the clean site's volume (% over the crystal's)", "nearest atoms", "binding (eV)"], "rows": [[1.2, -2.0, -5.9, "4 C at 1.67–1.78 Å", 0.54], [-1.2, -2.0, -4.9, "4 C at 1.66–1.78 Å", 0.53], [3.7, -1.8, -3.0, "4 C at 1.70–1.81 Å", 0.16], [-5.8, -9.4, 0.3, "4 C at 1.75–1.77 Å", 0.08, "between the dislocations"], [1.6, 0.6, 2.7, "4 C at 1.63–1.96 Å", -0.09], [-1.8, 0.7, 2.1, "3 C at 1.60–1.74 Å", -0.12], [0.4, 3.2, 6.3, "4 C at 1.71–1.89 Å", -0.48]]}, "structures_in_r²SCAN": {"about": "Of the main states. Atoms are given in Å from the guest, with z along the line, and at the core y normal to (0001). The crystal's nearest neighbours are 1.89 Å apart. A Löwdin charge depends on its basis, and suits only a comparison of the two places.", "clean_core": {"period_ang": 3.08, "in_6.16_ang_of_line": {"rings_of_3_4_5_or_7_atoms": {"5": 2, "7": 6}, "atoms_without_their_four_usual_neighbours": {"C bonded to 1 C and 3 Si": 4}}, "shortest_and_longest_bonds_ang": {"Si–C": [1.82, 1.99], "C–C": [1.72, 1.72]}, "least_and_greatest_bond_angle_deg": [96, 134]}, "at_the_core": {"ang_from_the_core's_middle": 2.3, "side": "the extra half-plane's (compressed)", "clean_site's_Voronoi_volume_percent_over_the_crystal's": -5.9, "clean_site's_neighbours": {"C": 4}, "electron's_potential_energy_at_the_clean_site_over_the_far_atoms'_eV": 0.25, "nearest_atoms": "4 C at 1.67–1.78 Å", "ang_off_its_site": 0.03, "host_atoms_that_moved_over_0.3_bonds": 0, "Lowdin_charge_e": 0.09, "moment_added_to_the_cell_muB": 0.0, "charge_correction_eV": 0.07, "atoms": ["B 0.00 0.00 0.00", "C -0.70 -0.64 1.37", "C 1.63 -0.48 -0.05", "C -0.37 1.71 0.25", "C -0.71 -0.64 -1.50", "Si -2.37 0.01 1.22", "C -1.98 1.84 0.90", "Si 0.38 2.54 -1.35", "Si 2.50 0.15 1.46", "Si -0.76 -2.47 1.39", "Si 2.50 0.15 -1.55", "Si 1.78 -2.36 -0.10", "Si -2.38 0.01 -1.80", "Si 0.00 0.00 3.00", "Si -0.77 -2.46 -1.64", "Si 0.00 -0.01 -3.06", "Si 0.38 2.56 1.67", "C 0.09 -3.11 -0.13", "C -3.31 -0.57 -0.27", "C -0.42 1.84 -2.82", "C 2.26 2.03 -1.50"]}, "in_the_perfect_crystal": {"nearest_atoms": "4 C at 1.76–1.78 Å", "ang_off_its_site": 0.0, "host_atoms_that_moved_over_0.3_bonds": 0, "Lowdin_charge_e": 0.1, "moment_added_to_the_cell_muB": 0.0, "charge_correction_eV": 0.07, "atoms": ["B 0.00 0.00 0.00", "C 1.66 -0.59 0.00", "C -0.83 -0.59 1.44", "C -0.83 -0.59 -1.44", "C 0.00 1.78 0.00", "Si 2.62 0.00 1.51", "Si 2.62 0.00 -1.51", "Si -2.62 0.00 1.51", "Si -2.62 0.00 -1.51", "Si 1.75 -2.47 0.00", "Si -0.88 -2.47 -1.52", "Si -0.88 -2.47 1.52", "Si 0.00 0.00 3.03", "Si 1.74 2.48 0.00", "Si -0.87 2.48 -1.51", "Si 0.00 0.00 -3.03", "Si -0.87 2.48 1.51"]}}, "run_times": ["r²SCAN relaxation of the host alone in the dipole's cell, with a search for lower electronic states, in our DFT code (896 atoms): 529 s on 32 vCPUs (AMD EPYC).", "a search of a defect's sites and shapes, with the learned potential PET-MAD, 2 runs (896 atoms): 254 to 256 s each on 16 vCPUs (AMD EPYC).", "r²SCAN relaxation of the defect in the dipole's cell, with a search for lower electronic states, in our DFT code, 20 runs (896 atoms): 32 to 349 s each on one H100.", "relaxations with a learned potential, and not DFT, 7 runs (896 atoms): 6 to 26 s each on one shared H100.", "r²SCAN relaxation of the host after the guest has left, in the dipole's cell, with a search for lower electronic states, in our DFT code (896 atoms): 34 s on one H100.", "HSE06 single point of the defect in the dipole's cell, with a search for lower electronic states, in our DFT code, 3 runs (896 atoms): 60 to 64 s each on one H100.", "HSE06 single point of the host alone in the dipole's cell, with a search for lower electronic states, in our DFT code (896 atoms): 61 s on one H200.", "r²SCAN relaxation of carriers that the clean core traps, in the dipole's cell, with a search for lower electronic states, in our DFT code, 2 runs (896 atoms): 3,020 to 3,118 s each on 32 vCPUs (AMD EPYC).", "dielectric-dependent r²SCAN hybrid single point of the defect in the dipole's cell, with a search for lower electronic states, in our DFT code (896 atoms): 85 s on one H100.", "dielectric-dependent r²SCAN hybrid single point of the host alone in the dipole's cell, with a search for lower electronic states, in our DFT code (896 atoms): 83 s on one H100.", "r²SCAN relaxation of the host alone in the perfect supercell, with a search for lower electronic states, in our DFT code (896 atoms): 455 s on 32 vCPUs (AMD EPYC).", "r²SCAN relaxation of the defect in the perfect supercell, with a search for lower electronic states, in our DFT code, 9 runs (896 atoms): 31 to 52 s each on one H100.", "HSE06 single point of the defect in the perfect supercell, with a search for lower electronic states, in our DFT code, 2 runs (896 atoms): 62 to 64 s each on one H100.", "HSE06 single point of the host alone in the perfect supercell, with a search for lower electronic states, in our DFT code (896 atoms): 61 s on one H200.", "dielectric-dependent r²SCAN hybrid single point of the defect in the perfect supercell, with a search for lower electronic states, in our DFT code (896 atoms): 86 s on one H100.", "dielectric-dependent r²SCAN hybrid single point of the host alone in the perfect supercell, with a search for lower electronic states, in our DFT code (896 atoms): 88 s on one H100."]}